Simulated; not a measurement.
{"formula": "C13H11Cl2N", "space_group": "P-1", "property": "spin–orbit splittings at the band edges", "method": {"name": "r²SCAN with spin–orbit coupling", "program": "dft", "known_error": "In our tests on 11 semiconductors with no atom heavier than tellurium, r²SCAN's split-off energies were typically 5% under the measured ones (in Carrier and Wei, arXiv:cond-mat/0403409), while its gaps are usually too narrow, and its spin splittings have had only one test against measurement (Sakano et al., arXiv:1205.3005)."}, "notes": ["The bands, and so the gap, were made self-consistent with spin–orbit coupling, with no atom moved.", "The crystal has an inversion, which with time reversal keeps every level twofold, so no band's spins are split.", "Coordinates of k are in the reciprocal axes of the conventional cell.", "The remaining notes are on the crystal's structure and ground state.", "In a crystal of molecules, the gap in r²SCAN+rVV10 was typically 35 to 45% narrower than by G₀W₀ in our tests."], "values": {"r²SCAN_gap_without_the_coupling_eV": 3.14, "r²SCAN_gap_with_the_coupling_eV": 3.14, "valence_top_at": "Γ", "conduction_bottom_at": "zone-boundary point k = (0.5, 0, −0.5)", "valence_spin_splitting_meV": 0, "valence_spin_splitting_coefficient_α_eV_Å": 0, "conduction_spin_splitting_meV": 0, "conduction_spin_splitting_coefficient_α_eV_Å": 0}, "structure": {"cell": {"a": 8.191, "b": 8.727, "c": 9.064, "alpha": 108.55, "beta": 96.29, "gamma": 114.95}, "sites": [["C", "2i", 0.0161, 0.1656, 0.3763], ["C", "2i", 0.0204, 0.9753, 0.7743], ["C", "2i", 0.0695, 0.7225, 0.3825], ["C", "2i", 0.0928, 0.4441, 0.6711], ["C", "2i", 0.1134, 0.8711, 0.5299], ["C", "2i", 0.1457, 0.601, 0.8305], ["C", "2i", 0.1775, 0.1445, 0.8264], ["C", "2i", 0.2127, 0.4614, 0.5675], ["C", "2i", 0.2723, 0.0479, 0.588], ["C", "2i", 0.305, 0.1836, 0.7341], ["C", "2i", 0.3574, 0.7263, 0.8971], ["C", "2i", 0.3992, 0.633, 0.6186], ["C", "2i", 0.4359, 0.7946, 0.7723], ["H", "2i", 0.0788, 0.0539, 0.1556], ["H", "2i", 0.0772, 0.6811, 0.8144], ["H", "2i", 0.0895, 0.5456, 0.9167], ["H", "2i", 0.3692, 0.0763, 0.5158], ["H", "2i", 0.3714, 0.8734, 0.7452], ["H", "2i", 0.3897, 0.8425, 1.0096], ["H", "2i", 0.4127, 0.6715, 0.5151], ["H", "2i", 0.4267, 0.3196, 0.7786], ["H", "2i", 0.4227, 0.6495, 0.9274], ["H", "2i", 0.4128, 0.111, 0.1794], ["H", "2i", 0.5082, 0.5935, 0.636], ["N", "2i", 0.1739, 0.3297, 0.4253], ["Cl", "2i", 0.2187, 0.3172, 0.0107], ["Cl", "2i", 0.2261, 0.7543, 0.2661]], "relaxed_in": "r²SCAN+rVV10", "starting_structure": "a measured one from the Crystallography Open Database"}, "ground_state": {"method": "r²SCAN+rVV10", "program": "dft", "energy_above_hull_meV_per_atom": 199, "magnetic_order": "none"}, "notes_on_the_results": {"notes": ["Without the coupling, neither edge is a threefold level that lies clear of the other bands, so no split-off energy is given."]}, "run_times": {"this_property": ["r²SCAN single point, 2 runs (54 atoms): 8 s (3×3×3 k-mesh) and 19 s (80 k-points) on 16 vCPUs (AMD EPYC).", "r²SCAN single point with band energies, 2 runs (54 atoms, 3×3×3 k-mesh): 15 s (bands at 52 k-points) and 20 s (bands at 107 k-points) on 16 vCPUs (AMD EPYC).", "r²SCAN+SOC single point with band energies (54 atoms, 3×3×3 k-mesh, with a search for the band edges over many further k-points): 22 s on 16 vCPUs (AMD EPYC).", "Together these used 22 vCPU-minutes."]}}